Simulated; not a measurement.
{"formula": "SrPbI4", "space_group": "P2/m", "property": "Bader charges", "method": {"name": "r²SCAN+rVV10, with Bader's analysis of the density", "program": "our DFT code", "known_error": "In our tests on over 100 crystals, our DFT code's and VASP's mean charges of an element differed by 0.01 e in the median, and by about 0.3 e at most, in perchlorates, where our DFT code's match a calculation with all the electrons."}, "notes": ["Sites are numbered by element in the order of the structure's list, and are given only where an element's atoms differ by 0.05 e or more.", "A Bader charge is not an oxidation state: in a salt it's usually smaller, and in an alloy it also counts how the atoms share the space.", "Our own script averages the atoms' charges, and gives any maximum of the density on a bond between two like atoms of a non-metal or metalloid to those atoms.", "The values leave out spin–orbit coupling.", "The remaining notes are on the crystal's structure and ground state.", "Without spin–orbit coupling, the gap in r²SCAN+rVV10 of a halide of Tl or Pb is typically about 10% too narrow.", "With spin–orbit coupling a gap in r²SCAN+rVV10 is usually too narrow, so it needn't be nearer the real one than the gap without."], "values": {"mean_charges_e": {"Sr": 1.53, "Pb": 1.01, "I": -0.63}, "charges_of_unlike_sites_e": {"I1": -0.59, "I2": -0.68}, "mean_basin_volumes_Å3": {"Sr": 20.4, "Pb": 27.0, "I": 53.2}}, "structure": {"cell": {"a": 6.992, "b": 4.652, "c": 8.087, "beta": 90.17}, "sites": [["Sr", "1a", 0, 0, 0], ["Pb", "1f", 0, 0.5, 0.5], ["I", "2m", 0.2616, 0, 0.3365], ["I", "2n", 0.2636, 0.5, 0.8302]], "relaxed_in": "r²SCAN+rVV10", "starting_structure": "a calculated one from the Alexandria database"}, "ground_state": {"method": "r²SCAN+rVV10", "program": "our DFT code", "energy_above_hull_meV_per_atom": 7, "magnetic_order": "none"}, "run_times": {"this_property": ["Our DFT code, r²SCAN+rVV10 single point with Bader charges (6 atoms, 144 k-points): 30 s on 4 vCPUs (Intel Xeon)."]}}